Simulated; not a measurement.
{"formula": "YSn2", "space_group": "Cmcm", "property": "phonon-limited electrical resistivity", "method": {"name": "Harmonic phonons and their coupling to the electrons by linear response in r²SCAN, without spin–orbit coupling, and then the Boltzmann equation, whose result our own script scales to the converged plasma energy", "program": "dft", "known_error": "In our tests it gave 0.35 to 1.6 times the measured resistivities of 37 compounds, and typically 0.85 times."}, "notes": ["The mesh of phonons stands for a supercell 13 Å wide. The electrons' smearing of 0.4 eV, with which the phonons were calculated, can hide a weak charge-density wave. For the sums over the Fermi surface, the phonons and their coupling were interpolated onto a much denser mesh.", "The resistivity that is given without an axis is the inverse of the conductivity's mean over directions, the mean free path is a mean too, and the plasma energy a root mean square.", "In our tests on 20 superconductors, λ in r²SCAN was typically 1.5 times the value inferred from experiment."], "caution": "Some of these results are doubtful; see the notes after them.", "values": {"resistivity_300K_microohm_cm": 21, "resistivity_by_axis_300K_microohm_cm": {"a": 22, "b": 31, "c": 15}, "resistivity_rise_300K_percent_per_K": 0.35, "resistivity_77K_microohm_cm": 4.1, "resistivity_of_8nm_wire_along_best_of_three_axes_300K_microohm_cm": 29, "current_weighted_mean_free_path_300K_nm": 8.3, "drude_lifetime_300K_fs": 9.3, "electronic_thermal_conductivity_by_wiedemann_franz_300K_W_per_m_K": 35, "plasma_energy_eV": 5.0, "plasma_energy_by_axis_eV": {"a": 4.9, "b": 4.2, "c": 5.9}, "root_mean_square_fermi_speed_1e6_m_per_s": 0.81, "states_of_both_spins_at_fermi_level_per_eV_per_atom": 0.39, "electron_phonon_coupling_lambda": 0.43, "transport_electron_phonon_coupling": 0.45, "phonon_energy_below_which_half_of_the_transport_coupling_lies_meV": 12, "phonon_energy_below_which_half_of_the_resistivity_at_77K_lies_meV": 11}, "structure": {"cell": {"a": 4.394, "b": 16.661, "c": 4.323}, "sites": [["Y", "4c", 0, 0.1009, 0.25], ["Sn", "4c", 0, 0.4396, 0.25], ["Sn", "4c", 0, 0.7486, 0.25]], "relaxed_in": "r²SCAN", "starting_structure": "a calculated one from the Materials Project"}, "ground_state": {"method": "r²SCAN", "program": "dft", "energy_above_hull_meV_per_atom": 0, "magnetic_order": "none"}, "notes_on_the_results": {"notes": ["In μΩ cm, the resistivity is 1207 times the transport coupling, λ_tr, over the square of the plasma energy in eV, times 0.98 for how fully 300 K excites the phonons, and times 1.00 for the rest: the current favours the states that scatter least, and the bands change within kT of the Fermi level. The rise with temperature and the value at 77 K are by Ziman's formula, which at 77 K lay 10 to 80% above the full Boltzmann equation in our tests.", "The wire is a square one along c, the best of three directions at right angles, whose walls scatter every electron diffusely. Wires in other directions may differ: in our two tests on cubic metals, they gave up to 7% more in NiAl, and about twice as much in ReO₃.", "The mean free path isn't scaled to the converged plasma energy, and its convergence with the mesh for the Fermi surface wasn't checked. With an eighth of the points on the mesh for the Fermi surface, the resistivity comes out 3% higher, and changes by up to 4% along single directions, and the wire's differs by 2%. The full mesh's density of states is within 3% of the converged one. The phonons' own mesh wasn't refined. The phonons were calculated directly at none of the wavevectors that would double the primitive cell, so an instability there could be missed."]}, "run_times": {"this_property": ["r²SCAN single point, 2 runs (6 atoms): 8 s (64 k-points) and 17 s (512 k-points) on 4 vCPUs (AMD EPYC).", "r²SCAN relaxation (6 atoms, 280 k-points, 2 steps): 7 s on 16 vCPUs (AMD EPYC).", "r²SCAN DFPT electron–phonon coupling with its ground state, Boltzmann resistivity and Eliashberg equations (6 atoms, 405 k-points, 15-point q-mesh, 7,680-point fine k- and q-mesh): 33 min on 60 vCPUs (AMD EPYC).", "Together these used 33 vCPU-hours."]}}